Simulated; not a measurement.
{"series": "A radical breaks one of a surface atom's bonds (the etchant: I; the atom's end groups: I₃; the atom's bonds to the solid: 1; the atom that the radical attacks: the reacting one; the earlier steps: 2 × HI; the kind of bond: one to the solid)", "what_changes": "the surface and its site", "about": "These values are gathered from the members' own records, and the series may have further members that aren't given here. A pair of members is compared in the methods that have both. The methods disagree on it if two put it in opposite orders, each by more than any stated margin, and it's otherwise too close to tell if one is within that margin. Signs are counted likewise. A percentage is null where the mean size is within the margin. Agreement between methods doesn't show that they're right.", "quantities": [{"quantity": "the barrier from the lowest earlier minimum on the surface to the saddle, in eV", "methods_and_checks": [{"for": ["Ge(100)-(2×1), with one H on each dimer atom; site 1; (*Ge)GeI₃; bond to *Ge (a back bond)", "Ge(111), with one H on each top Ge atom; site 1; (*Ge)GeI₃; bond to *Ge (a back bond)"], "about": "Plane-wave PAW DFT on slabs in the DFT code, with no zero-point terms. A learned potential proposed the structures, r²SCAN+rVV10 converged them, and any other method is a single point on those. For five abstractions of H from silanes and germane by H or Br atoms in the gas, whose measured activation energies are 0.03 to 0.22 eV, r²SCAN+rVV10 and HSE06-D3(BJ) gave no barrier, and CCSD(T) on r²SCAN+rVV10's paths was 67% too low, so all missed our mark. The highest step of one atom's removal didn't predict the measured activation energies of eight whole etches of Si and SiO₂, and missed our mark. Three of those, all by halogens or their atoms, had a stage for which no path to a stable product was found, and the other five were off by 0.8 eV on average (about 80%). RPBE has no dispersion term, so can put a state that dispersion binds, as it does a large adsorbed molecule, far too high. The methods' agreement is therefore also counted without it."}, {"for": ["Si(100)-(2×1), with one H on each dimer atom; site 1; (*Si)SiI₃; bond to *Si (a back bond)", "Si(111), with one H on each top Si atom; site 1; (*Si)SiI₃; bond to *Si (a back bond)"], "about": "Plane-wave PAW DFT on slabs in the DFT code, with no zero-point terms. A learned potential proposed the structures, r²SCAN+rVV10 converged them, and any other method is a single point on those. For five abstractions of H from silanes and germane by H or Br atoms in the gas, whose measured activation energies are 0.03 to 0.22 eV, r²SCAN+rVV10 and HSE06-D3(BJ) gave no barrier, and CCSD(T) on r²SCAN+rVV10's paths was 67% too low, so all missed our mark. The highest step of one atom's removal didn't predict the measured activation energies of eight whole etches of Si and SiO₂, and missed our mark. Three of those, all by halogens or their atoms, had a stage for which no path to a stable product was found, and the other five were off by 0.8 eV on average (about 80%). RPBE has no dispersion term, so can put a state that dispersion binds, as it does a large adsorbed molecule, far too high. The methods' agreement is therefore also counted without it. A value “on a cluster” is a hybrid's on the slab, corrected to the named method on a cluster that is cut from it, and so isn't independent of that hybrid's."}], "members": [{"member": "Ge(100)-(2×1), with one H on each dimer atom; site 1; (*Ge)GeI₃; bond to *Ge (a back bond)", "note": "No path was found. Earlier steps left its group in a pit, and the value includes the relief of any strain there."}, {"member": "Ge(111), with one H on each top Ge atom; site 1; (*Ge)GeI₃; bond to *Ge (a back bond)", "note": "No path was found. A search for the etchant's first reaction there has a record of its own. One of its states has partly filled levels, and so no true spin state. Earlier steps left its group in a pit, and the value includes the relief of any strain there. In r²SCAN+rVV10 a rough line to a product, with no converged saddle, rose by 0.66 eV."}, {"member": "Si(100)-(2×1), with one H on each dimer atom; site 1; (*Si)SiI₃; bond to *Si (a back bond)", "note": "Its own record lists a doubt. One of its states has partly filled levels, and so no true spin state. Earlier steps left its group in a pit, and the value includes the relief of any strain there.", "r²SCAN+rVV10": 1.18, "HSE06-D3(BJ)": 1.29, "rev-vdW-DF2": 0.9, "RPBE": 0.9}, {"member": "Si(111), with one H on each top Si atom; site 1; (*Si)SiI₃; bond to *Si (a back bond)", "note": "Its own record lists a doubt. It counts from an adsorbed form off the path, in which the gas lies 6.4 Å from the nearest of the surface's reacting atoms, and 0.18 eV of it in r²SCAN+rVV10 is only the rise from there to the path's start. In its adsorbed state the radical is partly bonded to one of the atoms that end the surface. A search for the etchant's first reaction there has a record of its own. One of its states has partly filled levels, and so no true spin state. Earlier steps left its group in a pit, and the value includes the relief of any strain there. Its path was found by leading the etchant in along one line, and a free one may react elsewhere first.", "r²SCAN+rVV10": 1.17, "HSE06-D3(BJ)": 1.31, "rev-vdW-DF2": 1.01, "RPBE": 0.98, "ωB97M-V on a cluster": 1.45}], "agreement": {"margin": 0.03, "all methods but RPBE and ωB97M-V on a cluster": {"on_each_member's_sign": {"agree": 2, "disagree": 0}, "on_each_pair's_order": {"agree": 0, "disagree": 0, "too_close_to_tell": 1}}, "all methods": {"on_each_member's_sign": {"agree": 2, "disagree": 0}, "on_each_pair's_order": {"agree": 0, "disagree": 0, "too_close_to_tell": 1}}, "HSE06-D3(BJ) against r²SCAN+rVV10": {"on_each_member's_sign": {"agree": 2, "disagree": 0}, "on_each_pair's_order": {"agree": 0, "disagree": 0, "too_close_to_tell": 1}, "mean_difference": 0.125, "mean_absolute_difference_as_percent_of_the_mean_size": 10.6, "mean_absolute_difference_in_changes_between_members_as_percent_of_their_mean_size": null}, "rev-vdW-DF2 against r²SCAN+rVV10": {"on_each_member's_sign": {"agree": 2, "disagree": 0}, "on_each_pair's_order": {"agree": 0, "disagree": 0, "too_close_to_tell": 1}, "mean_difference": -0.22, "mean_absolute_difference_as_percent_of_the_mean_size": 18.7, "mean_absolute_difference_in_changes_between_members_as_percent_of_their_mean_size": null}, "RPBE against r²SCAN+rVV10": {"on_each_member's_sign": {"agree": 2, "disagree": 0}, "on_each_pair's_order": {"agree": 0, "disagree": 0, "too_close_to_tell": 1}, "mean_difference": -0.235, "mean_absolute_difference_as_percent_of_the_mean_size": 20.0, "mean_absolute_difference_in_changes_between_members_as_percent_of_their_mean_size": null}}}, {"quantity": "the largest rise on the whole way from the reactants to the products, any desorption included, in eV", "methods_and_checks": [{"for": ["Ge(100)-(2×1), with one H on each dimer atom; site 1; (*Ge)GeI₃; bond to *Ge (a back bond)", "Ge(111), with one H on each top Ge atom; site 1; (*Ge)GeI₃; bond to *Ge (a back bond)"], "about": "Plane-wave PAW DFT on slabs in the DFT code, with no zero-point terms. A learned potential proposed the structures, r²SCAN+rVV10 converged them, and any other method is a single point on those. For five abstractions of H from silanes and germane by H or Br atoms in the gas, whose measured activation energies are 0.03 to 0.22 eV, r²SCAN+rVV10 and HSE06-D3(BJ) gave no barrier, and CCSD(T) on r²SCAN+rVV10's paths was 67% too low, so all missed our mark. The highest step of one atom's removal didn't predict the measured activation energies of eight whole etches of Si and SiO₂, and missed our mark. Three of those, all by halogens or their atoms, had a stage for which no path to a stable product was found, and the other five were off by 0.8 eV on average (about 80%). RPBE has no dispersion term, so can put a state that dispersion binds, as it does a large adsorbed molecule, far too high. The methods' agreement is therefore also counted without it."}, {"for": ["Si(100)-(2×1), with one H on each dimer atom; site 1; (*Si)SiI₃; bond to *Si (a back bond)", "Si(111), with one H on each top Si atom; site 1; (*Si)SiI₃; bond to *Si (a back bond)"], "about": "Plane-wave PAW DFT on slabs in the DFT code, with no zero-point terms. A learned potential proposed the structures, r²SCAN+rVV10 converged them, and any other method is a single point on those. For five abstractions of H from silanes and germane by H or Br atoms in the gas, whose measured activation energies are 0.03 to 0.22 eV, r²SCAN+rVV10 and HSE06-D3(BJ) gave no barrier, and CCSD(T) on r²SCAN+rVV10's paths was 67% too low, so all missed our mark. The highest step of one atom's removal didn't predict the measured activation energies of eight whole etches of Si and SiO₂, and missed our mark. Three of those, all by halogens or their atoms, had a stage for which no path to a stable product was found, and the other five were off by 0.8 eV on average (about 80%). RPBE has no dispersion term, so can put a state that dispersion binds, as it does a large adsorbed molecule, far too high. The methods' agreement is therefore also counted without it. A value “on a cluster” is a hybrid's on the slab, corrected to the named method on a cluster that is cut from it, and so isn't independent of that hybrid's."}], "members": [{"member": "Ge(100)-(2×1), with one H on each dimer atom; site 1; (*Ge)GeI₃; bond to *Ge (a back bond)", "note": "No path was found. Earlier steps left its group in a pit, and the value includes the relief of any strain there."}, {"member": "Ge(111), with one H on each top Ge atom; site 1; (*Ge)GeI₃; bond to *Ge (a back bond)", "note": "No path was found. A search for the etchant's first reaction there has a record of its own. One of its states has partly filled levels, and so no true spin state. Earlier steps left its group in a pit, and the value includes the relief of any strain there. In r²SCAN+rVV10 a rough line to a product, with no converged saddle, rose by 0.66 eV, before any desorption."}, {"member": "Si(100)-(2×1), with one H on each dimer atom; site 1; (*Si)SiI₃; bond to *Si (a back bond)", "note": "Its own record lists a doubt. One of its states has partly filled levels, and so no true spin state. Earlier steps left its group in a pit, and the value includes the relief of any strain there.", "r²SCAN+rVV10": 1.18, "HSE06-D3(BJ)": 1.29, "rev-vdW-DF2": 0.9, "RPBE": 0.9}, {"member": "Si(111), with one H on each top Si atom; site 1; (*Si)SiI₃; bond to *Si (a back bond)", "note": "Its own record lists a doubt. It counts from an adsorbed form off the path, in which the gas lies 6.4 Å from the nearest of the surface's reacting atoms, and 0.18 eV of it in r²SCAN+rVV10 is only the rise from there to the path's start. In its adsorbed state the radical is partly bonded to one of the atoms that end the surface. A search for the etchant's first reaction there has a record of its own. One of its states has partly filled levels, and so no true spin state. Earlier steps left its group in a pit, and the value includes the relief of any strain there. Its path was found by leading the etchant in along one line, and a free one may react elsewhere first.", "r²SCAN+rVV10": 1.17, "HSE06-D3(BJ)": 1.31, "rev-vdW-DF2": 1.01, "RPBE": 0.98, "ωB97M-V on a cluster": 1.45}], "agreement": {"margin": 0.03, "all methods but RPBE and ωB97M-V on a cluster": {"on_each_member's_sign": {"agree": 2, "disagree": 0}, "on_each_pair's_order": {"agree": 0, "disagree": 0, "too_close_to_tell": 1}}, "all methods": {"on_each_member's_sign": {"agree": 2, "disagree": 0}, "on_each_pair's_order": {"agree": 0, "disagree": 0, "too_close_to_tell": 1}}, "HSE06-D3(BJ) against r²SCAN+rVV10": {"on_each_member's_sign": {"agree": 2, "disagree": 0}, "on_each_pair's_order": {"agree": 0, "disagree": 0, "too_close_to_tell": 1}, "mean_difference": 0.125, "mean_absolute_difference_as_percent_of_the_mean_size": 10.6, "mean_absolute_difference_in_changes_between_members_as_percent_of_their_mean_size": null}, "rev-vdW-DF2 against r²SCAN+rVV10": {"on_each_member's_sign": {"agree": 2, "disagree": 0}, "on_each_pair's_order": {"agree": 0, "disagree": 0, "too_close_to_tell": 1}, "mean_difference": -0.22, "mean_absolute_difference_as_percent_of_the_mean_size": 18.7, "mean_absolute_difference_in_changes_between_members_as_percent_of_their_mean_size": null}, "RPBE against r²SCAN+rVV10": {"on_each_member's_sign": {"agree": 2, "disagree": 0}, "on_each_pair's_order": {"agree": 0, "disagree": 0, "too_close_to_tell": 1}, "mean_difference": -0.235, "mean_absolute_difference_as_percent_of_the_mean_size": 20.0, "mean_absolute_difference_in_changes_between_members_as_percent_of_their_mean_size": null}}}, {"quantity": "the saddle's energy from the gas, in eV", "methods_and_checks": [{"for": ["Ge(100)-(2×1), with one H on each dimer atom; site 1; (*Ge)GeI₃; bond to *Ge (a back bond)", "Ge(111), with one H on each top Ge atom; site 1; (*Ge)GeI₃; bond to *Ge (a back bond)"], "about": "Plane-wave PAW DFT on slabs in the DFT code, with no zero-point terms. A learned potential proposed the structures, r²SCAN+rVV10 converged them, and any other method is a single point on those. For five abstractions of H from silanes and germane by H or Br atoms in the gas, whose measured activation energies are 0.03 to 0.22 eV, r²SCAN+rVV10 and HSE06-D3(BJ) gave no barrier, and CCSD(T) on r²SCAN+rVV10's paths was 67% too low, so all missed our mark. The highest step of one atom's removal didn't predict the measured activation energies of eight whole etches of Si and SiO₂, and missed our mark. Three of those, all by halogens or their atoms, had a stage for which no path to a stable product was found, and the other five were off by 0.8 eV on average (about 80%). RPBE has no dispersion term, so can put a state that dispersion binds, as it does a large adsorbed molecule, far too high. The methods' agreement is therefore also counted without it."}, {"for": ["Si(100)-(2×1), with one H on each dimer atom; site 1; (*Si)SiI₃; bond to *Si (a back bond)", "Si(111), with one H on each top Si atom; site 1; (*Si)SiI₃; bond to *Si (a back bond)"], "about": "Plane-wave PAW DFT on slabs in the DFT code, with no zero-point terms. A learned potential proposed the structures, r²SCAN+rVV10 converged them, and any other method is a single point on those. For five abstractions of H from silanes and germane by H or Br atoms in the gas, whose measured activation energies are 0.03 to 0.22 eV, r²SCAN+rVV10 and HSE06-D3(BJ) gave no barrier, and CCSD(T) on r²SCAN+rVV10's paths was 67% too low, so all missed our mark. The highest step of one atom's removal didn't predict the measured activation energies of eight whole etches of Si and SiO₂, and missed our mark. Three of those, all by halogens or their atoms, had a stage for which no path to a stable product was found, and the other five were off by 0.8 eV on average (about 80%). RPBE has no dispersion term, so can put a state that dispersion binds, as it does a large adsorbed molecule, far too high. The methods' agreement is therefore also counted without it. A value “on a cluster” is a hybrid's on the slab, corrected to the named method on a cluster that is cut from it, and so isn't independent of that hybrid's."}], "members": [{"member": "Ge(100)-(2×1), with one H on each dimer atom; site 1; (*Ge)GeI₃; bond to *Ge (a back bond)", "note": "No path was found. Earlier steps left its group in a pit, and the value includes the relief of any strain there."}, {"member": "Ge(111), with one H on each top Ge atom; site 1; (*Ge)GeI₃; bond to *Ge (a back bond)", "note": "No path was found. A search for the etchant's first reaction there has a record of its own. One of its states has partly filled levels, and so no true spin state. Earlier steps left its group in a pit, and the value includes the relief of any strain there. In r²SCAN+rVV10 a rough line to a product, with no converged saddle, had its top at +0.01 eV."}, {"member": "Si(100)-(2×1), with one H on each dimer atom; site 1; (*Si)SiI₃; bond to *Si (a back bond)", "note": "Its own record lists a doubt. One of its states has partly filled levels, and so no true spin state. Earlier steps left its group in a pit, and the value includes the relief of any strain there.", "r²SCAN+rVV10": 0.58, "HSE06-D3(BJ)": 0.66, "rev-vdW-DF2": 0.25, "RPBE": 0.78}, {"member": "Si(111), with one H on each top Si atom; site 1; (*Si)SiI₃; bond to *Si (a back bond)", "note": "Its own record lists a doubt. A search for the etchant's first reaction there has a record of its own. One of its states has partly filled levels, and so no true spin state. Earlier steps left its group in a pit, and the value includes the relief of any strain there. Its path was found by leading the etchant in along one line, and a free one may react elsewhere first.", "r²SCAN+rVV10": 0.56, "HSE06-D3(BJ)": 0.63, "rev-vdW-DF2": 0.32, "RPBE": 0.8, "ωB97M-V on a cluster": 1.03}], "agreement": {"margin": 0.03, "all methods but RPBE and ωB97M-V on a cluster": {"on_each_member's_sign": {"agree": 2, "disagree": 0}, "on_each_pair's_order": {"agree": 0, "disagree": 0, "too_close_to_tell": 1}}, "all methods": {"on_each_member's_sign": {"agree": 2, "disagree": 0}, "on_each_pair's_order": {"agree": 0, "disagree": 0, "too_close_to_tell": 1}}, "HSE06-D3(BJ) against r²SCAN+rVV10": {"on_each_member's_sign": {"agree": 2, "disagree": 0}, "on_each_pair's_order": {"agree": 0, "disagree": 0, "too_close_to_tell": 1}, "mean_difference": 0.075, "mean_absolute_difference_as_percent_of_the_mean_size": 13.2, "mean_absolute_difference_in_changes_between_members_as_percent_of_their_mean_size": null}, "rev-vdW-DF2 against r²SCAN+rVV10": {"on_each_member's_sign": {"agree": 2, "disagree": 0}, "on_each_pair's_order": {"agree": 0, "disagree": 0, "too_close_to_tell": 1}, "mean_difference": -0.285, "mean_absolute_difference_as_percent_of_the_mean_size": 50.0, "mean_absolute_difference_in_changes_between_members_as_percent_of_their_mean_size": null}, "RPBE against r²SCAN+rVV10": {"on_each_member's_sign": {"agree": 2, "disagree": 0}, "on_each_pair's_order": {"agree": 0, "disagree": 0, "too_close_to_tell": 1}, "mean_difference": 0.22, "mean_absolute_difference_as_percent_of_the_mean_size": 38.6, "mean_absolute_difference_in_changes_between_members_as_percent_of_their_mean_size": null}}}, {"quantity": "the reaction energy, in eV", "methods_and_checks": [{"for": ["Ge(100)-(2×1), with one H on each dimer atom; site 1; (*Ge)GeI₃; bond to *Ge (a back bond)", "Ge(111), with one H on each top Ge atom; site 1; (*Ge)GeI₃; bond to *Ge (a back bond)"], "about": "Plane-wave PAW DFT on slabs in the DFT code, with no zero-point terms. A learned potential proposed the structures, r²SCAN+rVV10 converged them, and any other method is a single point on those. For five abstractions of H from silanes and germane by H or Br atoms in the gas, whose measured activation energies are 0.03 to 0.22 eV, r²SCAN+rVV10 and HSE06-D3(BJ) gave no barrier, and CCSD(T) on r²SCAN+rVV10's paths was 67% too low, so all missed our mark. The highest step of one atom's removal didn't predict the measured activation energies of eight whole etches of Si and SiO₂, and missed our mark. Three of those, all by halogens or their atoms, had a stage for which no path to a stable product was found, and the other five were off by 0.8 eV on average (about 80%). RPBE has no dispersion term, so can put a state that dispersion binds, as it does a large adsorbed molecule, far too high. The methods' agreement is therefore also counted without it."}, {"for": ["Si(100)-(2×1), with one H on each dimer atom; site 1; (*Si)SiI₃; bond to *Si (a back bond)", "Si(111), with one H on each top Si atom; site 1; (*Si)SiI₃; bond to *Si (a back bond)"], "about": "Plane-wave PAW DFT on slabs in the DFT code, with no zero-point terms. A learned potential proposed the structures, r²SCAN+rVV10 converged them, and any other method is a single point on those. For five abstractions of H from silanes and germane by H or Br atoms in the gas, whose measured activation energies are 0.03 to 0.22 eV, r²SCAN+rVV10 and HSE06-D3(BJ) gave no barrier, and CCSD(T) on r²SCAN+rVV10's paths was 67% too low, so all missed our mark. The highest step of one atom's removal didn't predict the measured activation energies of eight whole etches of Si and SiO₂, and missed our mark. Three of those, all by halogens or their atoms, had a stage for which no path to a stable product was found, and the other five were off by 0.8 eV on average (about 80%). RPBE has no dispersion term, so can put a state that dispersion binds, as it does a large adsorbed molecule, far too high. The methods' agreement is therefore also counted without it. A value “on a cluster” is a hybrid's on the slab, corrected to the named method on a cluster that is cut from it, and so isn't independent of that hybrid's."}], "members": [{"member": "Ge(100)-(2×1), with one H on each dimer atom; site 1; (*Ge)GeI₃; bond to *Ge (a back bond)", "note": "Its own record lists a doubt. Earlier steps left its group in a pit, and the value includes the relief of any strain there.", "r²SCAN+rVV10": -0.5, "HSE06-D3(BJ)": -0.05, "rev-vdW-DF2": -0.73, "RPBE": -1.86}, {"member": "Ge(111), with one H on each top Ge atom; site 1; (*Ge)GeI₃; bond to *Ge (a back bond)", "note": "Its own record lists a doubt. A search for the etchant's first reaction there has a record of its own. One of its states has partly filled levels, and so no true spin state. Earlier steps left its group in a pit, and the value includes the relief of any strain there.", "r²SCAN+rVV10": -1.08, "HSE06-D3(BJ)": -0.63, "rev-vdW-DF2": -1.22, "RPBE": -2.15}, {"member": "Si(100)-(2×1), with one H on each dimer atom; site 1; (*Si)SiI₃; bond to *Si (a back bond)", "note": "Its own record lists a doubt. One of its states has partly filled levels, and so no true spin state. Earlier steps left its group in a pit, and the value includes the relief of any strain there.", "r²SCAN+rVV10": -1.03, "HSE06-D3(BJ)": -0.52, "rev-vdW-DF2": -0.95, "RPBE": -2.2}, {"member": "Si(111), with one H on each top Si atom; site 1; (*Si)SiI₃; bond to *Si (a back bond)", "note": "Its own record lists a doubt. A search for the etchant's first reaction there has a record of its own. One of its states has partly filled levels, and so no true spin state. Earlier steps left its group in a pit, and the value includes the relief of any strain there.", "r²SCAN+rVV10": -1.58, "HSE06-D3(BJ)": -1.15, "rev-vdW-DF2": -1.44, "RPBE": -2.53, "ωB97M-V on a cluster": -1.08}], "agreement": {"margin": 0.03, "all methods but RPBE and ωB97M-V on a cluster": {"on_each_member's_sign": {"agree": 4, "disagree": 0}, "on_each_pair's_order": {"agree": 6, "disagree": 0}}, "all methods": {"on_each_member's_sign": {"agree": 4, "disagree": 0}, "on_each_pair's_order": {"agree": 5, "disagree": 1}}, "HSE06-D3(BJ) against r²SCAN+rVV10": {"on_each_member's_sign": {"agree": 4, "disagree": 0}, "on_each_pair's_order": {"agree": 6, "disagree": 0}, "mean_difference": 0.46, "mean_absolute_difference_as_percent_of_the_mean_size": 43.9, "mean_absolute_difference_in_changes_between_members_as_percent_of_their_mean_size": 7.3}, "rev-vdW-DF2 against r²SCAN+rVV10": {"on_each_member's_sign": {"agree": 4, "disagree": 0}, "on_each_pair's_order": {"agree": 6, "disagree": 0}, "mean_difference": -0.0375, "mean_absolute_difference_as_percent_of_the_mean_size": 14.1, "mean_absolute_difference_in_changes_between_members_as_percent_of_their_mean_size": 40.4}, "RPBE against r²SCAN+rVV10": {"on_each_member's_sign": {"agree": 4, "disagree": 0}, "on_each_pair's_order": {"agree": 5, "disagree": 1}, "mean_difference": -1.14, "mean_absolute_difference_as_percent_of_the_mean_size": 108.6, "mean_absolute_difference_in_changes_between_members_as_percent_of_their_mean_size": 40.4}}}, {"quantity": "the adsorption energy, in eV", "methods_and_checks": ["Plane-wave PAW DFT on slabs in the DFT code, with no zero-point terms. A learned potential proposed the structures, r²SCAN+rVV10 converged them, and any other method is a single point on those. For five abstractions of H from silanes and germane by H or Br atoms in the gas, whose measured activation energies are 0.03 to 0.22 eV, r²SCAN+rVV10 and HSE06-D3(BJ) gave no barrier, and CCSD(T) on r²SCAN+rVV10's paths was 67% too low, so all missed our mark. The highest step of one atom's removal didn't predict the measured activation energies of eight whole etches of Si and SiO₂, and missed our mark. Three of those, all by halogens or their atoms, had a stage for which no path to a stable product was found, and the other five were off by 0.8 eV on average (about 80%). RPBE has no dispersion term, so can put a state that dispersion binds, as it does a large adsorbed molecule, far too high. The methods' agreement is therefore also counted without it. A value “on a cluster” is a hybrid's on the slab, corrected to the named method on a cluster that is cut from it, and so isn't independent of that hybrid's."], "members": [{"member": "Si(100)-(2×1), with one H on each dimer atom; site 1; (*Si)SiI₃; bond to *Si (a back bond)", "note": "Its own record lists a doubt. One of its states has partly filled levels, and so no true spin state. Earlier steps left its group in a pit, and the value includes the relief of any strain there.", "r²SCAN+rVV10": -0.59, "HSE06-D3(BJ)": -0.63, "rev-vdW-DF2": -0.65, "RPBE": -0.13, "ωB97M-V on a cluster": -0.36}, {"member": "Si(111), with one H on each top Si atom; site 1; (*Si)SiI₃; bond to *Si (a back bond)", "note": "Its own record lists a doubt. In its adsorbed state the radical is partly bonded to one of the atoms that end the surface. A search for the etchant's first reaction there has a record of its own. One of its states has partly filled levels, and so no true spin state. Earlier steps left its group in a pit, and the value includes the relief of any strain there.", "r²SCAN+rVV10": -0.61, "HSE06-D3(BJ)": -0.68, "rev-vdW-DF2": -0.69, "RPBE": -0.18, "ωB97M-V on a cluster": -0.43}], "agreement": {"margin": 0.03, "all methods but RPBE and ωB97M-V on a cluster": {"on_each_member's_sign": {"agree": 2, "disagree": 0}, "on_each_pair's_order": {"agree": 0, "disagree": 0, "too_close_to_tell": 1}}, "all methods": {"on_each_member's_sign": {"agree": 2, "disagree": 0}, "on_each_pair's_order": {"agree": 0, "disagree": 0, "too_close_to_tell": 1}}, "HSE06-D3(BJ) against r²SCAN+rVV10": {"on_each_member's_sign": {"agree": 2, "disagree": 0}, "on_each_pair's_order": {"agree": 0, "disagree": 0, "too_close_to_tell": 1}, "mean_difference": -0.055, "mean_absolute_difference_as_percent_of_the_mean_size": 9.2, "mean_absolute_difference_in_changes_between_members_as_percent_of_their_mean_size": null}, "rev-vdW-DF2 against r²SCAN+rVV10": {"on_each_member's_sign": {"agree": 2, "disagree": 0}, "on_each_pair's_order": {"agree": 0, "disagree": 0, "too_close_to_tell": 1}, "mean_difference": -0.07, "mean_absolute_difference_as_percent_of_the_mean_size": 11.7, "mean_absolute_difference_in_changes_between_members_as_percent_of_their_mean_size": null}, "RPBE against r²SCAN+rVV10": {"on_each_member's_sign": {"agree": 2, "disagree": 0}, "on_each_pair's_order": {"agree": 0, "disagree": 0, "too_close_to_tell": 1}, "mean_difference": 0.445, "mean_absolute_difference_as_percent_of_the_mean_size": 74.2, "mean_absolute_difference_in_changes_between_members_as_percent_of_their_mean_size": null}, "ωB97M-V on a cluster against r²SCAN+rVV10": {"on_each_member's_sign": {"agree": 2, "disagree": 0}, "on_each_pair's_order": {"agree": 0, "disagree": 0, "too_close_to_tell": 1}, "mean_difference": 0.205, "mean_absolute_difference_as_percent_of_the_mean_size": 34.2, "mean_absolute_difference_in_changes_between_members_as_percent_of_their_mean_size": null}}}]}